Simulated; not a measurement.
{"formula": "CuZnAuF6", "space_group": "C2/c", "property": "magnetic ordering temperature, exchange couplings and magnons", "method": {"name": "r²SCAN fit to collinear orders' energies, with a classical Monte Carlo", "program": "The DFT code and UppASD 6.0.2", "known_error": "Our tests had too few crystals with such spins to give its error."}, "notes": ["The couplings are from the energies of collinear orders, with the relaxed crystal held. 23 runs were made, in cells of up to 72 atoms. The k-meshes have 12 to 24 points.", "The Curie–Weiss temperature is much rougher than an ordering temperature, and can have the wrong sign where couplings compete.", "With the same couplings, quantum spins S would have mean-field and Curie–Weiss temperatures (S + 1)/S times as large as these classical ones.", "The values leave out spin–orbit coupling.", "The remaining notes are on the crystal's structure and ground state.", "r²SCAN can choose the wrong magnetic order, or give one to a crystal that really has none."], "caution": "Some of these results are doubtful; see the notes after them.", "values": {"neel_temperature_K": null}, "structure": {"cell": {"a": 5.656, "b": 8.712, "c": 9.724, "beta": 95.74}, "sites": [["Cu", "4e", 0, 0.3284, 0.25], ["Zn", "4e", 0, 0.6639, 0.25], ["Au", "4a", 0, 0, 0], ["F", "8f", 0.1078, 0.4883, 0.1415], ["F", "8f", 0.1301, 0.1796, 0.6275], ["F", "8f", 0.1527, 0.1737, 0.1471]], "relaxed_in": "r²SCAN", "starting_structure": "a calculated one from the Alexandria database"}, "ground_state": {"method": "r²SCAN", "program": "dft", "energy_above_hull_meV_per_atom": 81, "magnetic_order": "antiferromagnetic"}, "notes_on_the_results": {"notes": ["This fit gave KCuF₃ five times its measured temperature, so with spins on Cu none of the figures below is given as a value.", "They are fitted to E = −Σ J e·e over pairs of unit vectors, so a positive J favours parallel spins. There are 16 couplings, out to 7.1 Å, which take in those of longer bonds. Of the couplings, 2 are too small to tell from none, and taken as none. The fit has no separate term for one bond within that reach, at 6.99 Å, so its coupling is either missing or taken in by others. The fit misses the energies by 0.03 meV per spin, where those energies span 31 meV per spin. The spins are Cu 1.0 and Au 1.0 μB, by the orders' net moments.", "The chief couplings in meV, each with the first atom's number of such neighbours and how their spins lie: Cu–Au −12.7 (2 at 3.75 Å, opposed), +2.1 (2 at 3.84 Å, parallel), +0.47 (2 at 4.19 Å, parallel), −0.25 (2 at 6.34 Å, opposed), +0.07 (2 at 6.58 Å, opposed); Au–Au −0.46 (2 at 4.86 Å, parallel), −0.27 (2 at 5.19 Å, opposed), −0.07 (2 at 5.19 Å, opposed), −1.6 (4 at 6.92 Å, opposed), −0.07 (2 at 7.08 Å, parallel); Cu–Cu +0.05 (4 at 5.19 Å, opposed), +0.08 (2 at 5.55 Å, opposed), −0.06 (2 at 5.66 Å, parallel), −0.27 (2 at 6.02 Å, opposed).", "All of one atom's couplings add up to: Cu +31.0, Au +37.0 meV. In such a sum each counts as positive where it favours this order. In the model, parallel spins lie 29 meV per spin above this order, with the structure held.", "In the model this order is stable against every small turn, so no spiral, canting or other order lies lower.", "In a classical Monte Carlo (UppASD) it orders at 77 K, against 132 K in mean field. The Curie–Weiss temperature is −97 K for these classical spins.", "Magnons, by UppASD's linear spin-wave theory without anisotropy: their band is 75 meV wide, and long waves travel at 26 km/s in the fastest direction and 11 in the slowest.", "The remaining notes are on the crystal's structure and ground state.", "The crystal's relaxation began in space group P-31c with 18 atoms in the primitive cell, and didn't keep that symmetry.", "Against the structure on which the magnetic orders were first compared, the lowest one's relaxation strains the crystal by up to 9.7% and shifts atoms by up to 0.33 Å.", "Without a U, the gap in r²SCAN of a compound with moments on an open d shell can be several times too narrow."]}, "run_times": {"this_property": ["r²SCAN single point, 23 runs (spin-polarised): from 12 s (72 atoms, 12 k-points) to 56 s (72 atoms, 16 k-points) on 16 vCPUs (AMD EPYC), summing to 9.3 min.", "UppASD, classical Heisenberg Monte Carlo temperature scan with the model's ground state and spin waves (8 spins and 84 couplings per cell, supercells of some thousands of spins): 18 s on 16 vCPUs (Intel Xeon).", "Together these used 2.6 vCPU-hours."]}}